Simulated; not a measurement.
{"formula": "CaHo2S4", "space_group": "Pnma", "property": "refractive index and optical absorption", "method": {"name": "r²SCAN by independent particles, moved to HSE06's gap, without excitons, local fields, phonons or spin–orbit coupling", "program": "our DFT code"}, "notes": ["The 4f electrons of Ho are held in the core, so every transition from or to them is missing, and the real crystal can absorb light below these onsets.", "The onsets share the error of HSE06's gap. In our tests on six semiconductors with 4f electrons in the core, HSE06's gap was narrower than the measured one, mostly an edge of absorption, by 0.35 eV on average and by up to 0.6.", "The remaining notes are on the crystal's structure and ground state.", "Ho is calculated as trivalent, with its 4f electrons held in the core, so their moment and levels are left out. Its PAW file is pslibrary's, regenerated with an added f projector that was set by agreement with VASP.", "The gap in r²SCAN is typically 20 to 30% too narrow, by our tests."], "caution": "The crystal's structure or ground state is in some doubt; see the notes after the results.", "values": {"refractive_index_at_long_wavelengths": 2.36, "electronic_permittivity": 5.57, "refractive_index_at_589_nm": 2.49, "refractive_index_at_589_nm_by_polarisation": {"along a": 2.5, "along b": 2.53, "along c": 2.43}, "birefringence_at_long_wavelengths": 0.077, "birefringence_at_589_nm": 0.096, "abbe_number": null, "onset_of_direct_absorption_at_1_per_μm_eV": 3.22, "onset_above_band_gap_eV": 0.8, "onset_of_direct_absorption_at_10_per_μm_eV": 3.88, "direct_absorption_at_589_nm_per_μm": 0, "efficiency_of_an_ideal_solar_cell_0.5_μm_thick_by_direct_absorption_percent": 3.1}, "structure": {"cell": {"a": 12.915, "b": 3.877, "c": 13.076}, "sites": [["Ca", "4c", 0.1306, 0.25, 0.0823], ["Ho", "4c", 0.3537, 0.25, 0.2972], ["Ho", "4c", 0.3925, 0.25, 0.9165], ["S", "4c", 0.0295, 0.25, 0.8821], ["S", "4c", 0.243, 0.25, 0.4741], ["S", "4c", 0.2823, 0.25, 0.7375], ["S", "4c", 0.4663, 0.25, 0.1174]], "relaxed_in": "r²SCAN", "starting_structure": "a calculated one from the Materials Project"}, "ground_state": {"method": "r²SCAN", "program": "our DFT code", "energy_above_hull_meV_per_atom": 0, "magnetic_order_without_4f_moments": "none"}, "notes_on_the_results": {"notes": ["Every transition is moved up by 0.52 eV, which makes the least direct gap 2.41 eV, as in HSE06. That is also its band gap.", "The transition across r²SCAN's least direct gap, at Γ, is forbidden or nearly so: its Kane energy 2|p|²/m is under 0.01 eV. The first transition at that point whose mean Kane energy is 1 eV or more lies 1.16 eV higher.", "Direct absorption that is under 1 per μm, but can still matter in a thick piece, begins at the least direct gap of 2.41 eV.", "Some polarisation reaches 1 per μm at 3.07 eV, and at 3.33 eV all of them do, a spread of 0.25 eV. By axis, it is first reached at 3.07 eV along a, 3.22 eV along b and 3.33 eV along c.", "Up to 9 eV, the mean ε₂, smoothed, has peaks of 7.9 at 4.7 eV and 7.6 at 7.3 eV.", "The mean index rises by 0.1084 from 656 to 486 nm, for an Abbe number of 13.7, which doesn't count, since the crystal absorbs at or near those wavelengths.", "Sunlight (AM1.5G) offers 7.3 mA/cm² above the band gap of 2.41 eV, of which a film 500 nm thick on a mirror, with no reflection at its front, absorbs 1.6. With only the radiative loss of a perfect absorber with that gap, a film's efficiency would be 3.1%.", "The remaining notes are on the crystal's structure and ground state.", "Learned potentials relaxed some other structures of this formula and put them higher, and DFT didn't calculate them, so one may still be lower."], "on_the_method": {"known_error": "We have no test with 4f electrons held in the core, and in our tests on 54 other crystals with direct gaps over 1.2 eV, it missed the refractive index measured below the gap by 3% on average."}}, "run_times": {"this_property": ["Our DFT code, HSE06 single point with band energies (28 atoms, 24 k-points, bands at 2 k-points): 5.6 min on 32 vCPUs (AMD EPYC).", "Our DFT code, r²SCAN single point with independent-particle optics (28 atoms, 32 k-points, 181 empty bands): 7.1 min on 16 vCPUs (AMD EPYC).", "Our DFT code, r²SCAN single point with independent-particle optics (28 atoms, 32 k-points, 1 k-point for the optics, 108 empty bands): 61 s on 4 vCPUs (AMD EPYC).", "Together these used 4.9 vCPU-hours."]}}